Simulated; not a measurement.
{"formula": "VCr2B6", "space_group": "P6/mmm", "property": "orbital make-up of the electronic states", "method": {"name": "r²SCAN, with Löwdin's projections of the states", "program": "our DFT code", "known_error": "In our tests on 61 crystals, our DFT code and VASP agreed within 0.05 eV on a centre and 1 point on a share nine times in ten, but another choice of orbitals often changes a share by 10 to 60% of itself, and typically moves a centre by 0.1 eV, or by 0.3 for an early metal's d and 0.7 for a metal's p."}, "notes": ["Our DFT code projects the states on free atoms' orbitals, made orthogonal by Löwdin's method, and our own script averages over energy, so counts and shares are approximate.", "A shell's centre is the mean energy of the middle 80% of its filled states, over all its element's atoms, and its marks are the means around their 10% and 90% points. Its count includes its share of the bonds, so a formally empty shell has one too.", "Energies are from the Fermi level, and states are counted down to −17 eV. A shell may have gaps between its marks, so its centre is a mean and needn't be a level. Weight in a distant band can pull a mark far out, and the centre too.", "Densities of states are of both spins, and are converged to about 5%, except beside narrow peaks and in dips. Those at the Fermi level are averaged over about 0.1 eV, so beside a steep edge they take in its tail.", "The rest of the states lies in shells that aren't named, such as most elements' outer s, or in no orbital, as between the atoms. Most metals' empty p shells aren't projected on, so their neighbours' counts and shares take in part of that weight.", "The remaining notes are on the crystal's structure and ground state.", "r²SCAN can give a metal moments that are too large, or that the real one lacks, and can choose the wrong order."], "structure": {"cell": {"a": 5.143, "c": 3.066}, "sites": [["V", "1a", 0, 0, 0], ["Cr", "2c", "1/3", "2/3", 0], ["B", "6k", 0.3339, 0, 0.5]], "relaxed_in": "r²SCAN", "starting_structure": "a calculated one from the Alexandria database"}, "values": {"filled_shells": {"V 3d": {"electrons_per_atom": 3.9, "centre_eV": -3.3, "lower_mark_eV": -8.0, "upper_mark_eV": -0.6}, "Cr 3d": {"electrons_per_atom": 5.0, "centre_eV": -3.12, "lower_mark_eV": -7.6, "upper_mark_eV": -0.7}, "B 2p": {"electrons_per_atom": 2.6, "centre_eV": -6.2, "lower_mark_eV": -11.1, "upper_mark_eV": -3.0}}, "states_at_the_fermi_level_per_eV_per_atom": 0.27, "mean_states_per_eV_per_atom_in_ranges_from_the_fermi_level": {"−1.5 to 0 eV": 0.36, "−0.3 to 0 eV": 0.24, "0 to 0.3 eV": 0.37, "0 to 1.5 eV": 0.53}, "shares_at_the_fermi_level_percent": {"Cr 3d": 50, "V 3d": 28, "B 2p": 20, "the rest": 2}, "states_at_the_fermi_level_per_eV_per_atom_of_its_element": {"V 3d": 0.68, "Cr 3d": 0.61, "B 2p": 0.083}}, "ground_state": {"method": "r²SCAN", "program": "our DFT code", "energy_above_hull_meV_per_atom": 0, "magnetic_order": "antiferromagnetic"}, "notes_on_the_results": {"notes": ["Within 1.5 eV of the Fermi level the density of states, per eV and atom and averaged over about 0.1 eV, is highest (0.82) at +0.95 eV. Within 1.5 eV of the Fermi level it is lowest (0.16) at −0.35 eV."]}, "run_times": {"this_property": ["Our DFT code, r²SCAN single point with density of states (9 atoms, 768 k-points, 4,725-point k-mesh for the density of states, spin-polarised): 27 s on 16 vCPUs (AMD EPYC)."]}}